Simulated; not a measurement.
{"fragment": "CH3C(O)CHC(CH2)O", "formula": "C5H6O2", "face": "RuAl(110)", "about": "Part of a network of reactions for the thermal atomic layer deposition of RuAl on itself. The slab was cut from the crystal at rev-vdW-DF2's lattice (a = 2.993 Å), and is 6.3 Å thick, with its lowest 50% of atoms held and Al and Ru outermost. In rev-vdW-DF2 its surface energy is 42% above that of the lowest face that was tried, (100), at chemical potentials midway between those of the film's equilibria with its two neighbouring solids. In rev-vdW-DF2's tests of this slab with Cl, CO and an adatom, a finer k-mesh than the energies' moved an energy of adsorption by up to 0.007 eV (0.4%), a wider cell (where the site was the same) by 0.01 eV (0.6%), and more held layers by 0.05 eV (2.7%), where the percentages are of those energies' mean size. The clean slab has no moment in rev-vdW-DF2, but r²SCAN+rVV10 has a magnetic state that is 1 meV an atom lower, which isn't used.", "method": "Plane-wave PAW DFT. rev-vdW-DF2 made the structures and vibrations, from starts that learned potentials proposed, and r²SCAN+rVV10, optB88-vdW and RPBE are single points on those structures. optB88-vdW is close kin to rev-vdW-DF2, so their agreement shows little, and RPBE has no dispersion, so it binds large fragments too weakly. A star marks what is adsorbed. Each fragment is alone in its cell on a clean face, where a film that grows is crowded and rough. Energies are electronic, with no zero-point energy unless they say so. The slab is Al32Ru32, with its lowest 32 atoms held, in a cell of 1.01 nm² by 22.5 Å, with a dipole correction. Its k-mesh is 2×2 shifted for structures and 3×3 for energies, which are extrapolated from a Gaussian smearing of 0.2 eV. Each energy had a search for lower electronic states. rev-vdW-DF2's also tested for a magnet, and the other methods have spin only where it found one. Free molecules and solids were relaxed in rev-vdW-DF2 too, in cells and meshes of their own, and each method has one cutoff for them and the slab. Atoms count as bonded within 1.22 times the sum of their covalent radii plus 0.1 Å, and hollows of different stacking aren't told apart. Wavenumbers are with the slab held still, so by the reduced mass the stretch of a bond to one of its atoms is too low, by up to about half where that atom is much the lighter.", "search": "The learned potential PET-MAD relaxed 112 starts, which were made by docking it at random sites. It then tried 96 changes to the lowest. Another learned potential relaxed 144 more starts. DFT relaxed 5 of the proposed structures.", "known_errors": ["Against 9 binding energies of H, O and small molecules on Ru, Rh and Ir, derived from measurements, the mean absolute error was 0.33 eV (29% of the mean size) in rev-vdW-DF2, 0.49 (43%) in r²SCAN+rVV10, 0.33 (29%) in optB88-vdW and 0.29 (25%) in RPBE. In rev-vdW-DF2, all of them were too strong. RPBE's error is mostly that of NH₃ and two alkanes, which it binds too weakly or not at all. In rev-vdW-DF2, 7 differences between them of over 0.2 eV (0.61 on average) were 25% off, and 100% had the right sign. So rev-vdW-DF2 missed our pass mark (0.2 eV and 25%, with differences under 50% off and 85% right in sign). Trends between faces are barely tested. No measured case had a halogen, a precursor or a large ligand, or was on Mo or a compound.", "A random 75 early fragments were searched again, about three times as hard and from another seed. In rev-vdW-DF2 that found a state over 0.1 eV lower (3% of a mean formation energy) in 6 of them, by at most 0.8 eV. The larger ones among them had had about 50 to 65 starts on PET-MAD, where later ones have 112."], "formation_energy_eV": {"reaction": "5 CH4(g) + 2 H2O(g) → CH3C(O)CHC(CH2)O* + 9 H2(g)", "rev-vdW-DF2": 3.84, "r²SCAN+rVV10": 4.33, "optB88-vdW": 3.76, "RPBE": 6.44, "range": "2.68 eV, 58% of their mean size (0.57 eV without RPBE)", "signs": "agree"}, "in_rev-vdW-DF2": {"bonded": "C to 1 Al and 1 Ru; C to 1 Ru (×3); O to 1 Al; O to 2 Al and 1 Ru", "bonds_to_the_slab_Å": {"C1–Ru(s)": [2.33], "C1–Al(s)": [2.55], "C4–Ru(s)": [2.21], "O5–Al(s)": [1.86], "C6–Ru(s)": [2.23], "C8–Ru(s)": [2.1], "O13–Al(s)": [2.02, 2.06], "O13–Ru(s)": [2.23]}, "own_bonds_Å": {"C1–C4": 1.43, "C4–O5": 1.35, "C4–C6": 1.44, "C6–C8": 1.48, "C8–C9": 1.5, "C8–O13": 1.42}, "bader_charge_e": -1.87, "bader_charges_e": {"C1": -0.26, "C4": 0.55, "O5": -1.28, "C6": -0.14, "C8": 0.35, "C9": 0.03, "O13": -1.29}, "work_function_eV": {"clean": 4.91, "with_it": 4.35}, "d_band_centre_of_the_bonded_atoms_when_clean_eV": -0.83, "largest_move_of_a_slab_atom_Å": 0.27, "poses_and_their_eV_above_it_on_the_structures_mesh": [["C to 1 Ru (×4); O to 1 Al and 1 Ru; O to 1 Al", -0.01], ["C to 1 Al and 1 Ru; C to 1 Ru (×3); O to 1 Al; O to 2 Al and 1 Ru", 0.0], ["C to 1 Ru (×2); C to 1 Al and 1 Ru (×2); O to 1 Al and 1 Ru (×2)", 0.04], ["C to 1 Ru (×3); C to 1 Al and 1 Ru; O to 1 Al and 1 Ru (×2)", 0.06], ["C to 1 Ru (×4); O to 1 Al and 1 Ru; O to 2 Al and 1 Ru", 0.07]], "structure_Å": "C1 0.00 0.00 2.12; H2 -1.07 0.18 2.26; H3 0.35 -0.90 2.63; C4 0.81 1.18 2.12; O5 0.25 2.39 1.95; C6 2.23 0.99 2.10; H7 2.63 0.14 2.68; C8 3.15 2.13 1.91; C9 3.32 3.14 3.01; H10 4.03 3.93 2.71; H11 3.71 2.65 3.92; H12 2.35 3.60 3.25; O13 4.36 1.66 1.34; Al(s) -1.27 0.24 -0.07; Ru(s) 1.34 0.16 0.23; Al(s) 0.40 2.74 0.13; Ru(s) 3.02 2.71 -0.10; Al(s) 3.96 0.19 0.00; Al(s) 5.66 2.63 0.06"}, "run_times": ["a search for a fragment's poses with the learned potential PET-MAD (77 atoms): 356 s on 16 vCPUs (AMD EPYC).", "relaxations with a learned potential, and not DFT (77 atoms): 24 s on one shared H100.", "rev-vdW-DF2 relaxation of a slab, 6 runs (64 to 77 atoms): 22 to 80 s each on 16 vCPUs (AMD EPYC, Intel Xeon).", "rev-vdW-DF2 single point on a slab, with a search for lower electronic states, 4 runs (64 to 77 atoms): 40 to 591 s each on 16 vCPUs (Intel Xeon).", "r²SCAN+rVV10 single point on a slab, with a search for lower electronic states, 2 runs (64 to 77 atoms): 60 to 262 s each on 16 vCPUs (AMD EPYC, Intel Xeon).", "optB88-vdW single point on a slab, with a search for lower electronic states, 2 runs (64 to 77 atoms): 61 to 73 s each on 16 vCPUs (AMD EPYC, Intel Xeon).", "RPBE single point on a slab, with a search for lower electronic states, 2 runs (64 to 77 atoms): 22 to 30 s each on 16 vCPUs (AMD EPYC, Intel Xeon).", "rev-vdW-DF2 force constants of an adsorbate by finite differences in the DFT code, 3 runs (77 atoms): 196 to 562 s each on 16 vCPUs (AMD EPYC, Intel Xeon)."]}